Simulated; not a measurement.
{"formula": "Ca2Rh3ZnGe4", "space_group": "P-4m2", "property": "plasma frequency and Fermi velocity", "method": {"name": "r²SCAN", "program": "The DFT code and BoltzTraP2 26.3.1", "known_error": "In our tests on 28 metals, its plasma frequencies missed the measured ones by 13% in the median and were mostly too high, most of all in the magnets Fe and FeSn, at 1.7 and 2.6 times the measured."}, "notes": ["BoltzTraP2 interpolated the bands from 720 irreducible k-points. The sums over the Fermi surface are at 300 K, without spin–orbit coupling. The plasma frequency is Drude's, unscreened. All electrons are taken to have one mean free path λ, which isn't calculated. Correlations that make electrons heavier are left out."], "structure": {"cell": {"a": 4.178, "c": 10.366}, "sites": [["Ca", "2g", 0, 0.5, 0.2536], ["Rh", "1a", 0, 0, 0], ["Rh", "2g", 0, 0.5, 0.6261], ["Zn", "1b", 0.5, 0.5, 0], ["Ge", "1c", 0.5, 0.5, 0.5], ["Ge", "1d", 0, 0, 0.5], ["Ge", "2g", 0, 0.5, 0.8629]], "relaxed_in": "r²SCAN", "starting_structure": "a calculated one from the Alexandria database"}, "values": {"plasma_frequency_eV": 4.57, "rms_fermi_velocity_1e5_m_per_s": 4.95, "resistivity_times_mean_free_path_1e-16_ohm_m2": 12.1, "lowest_plasma_frequency_eV": 3.31, "highest_plasma_frequency_eV": 5.08, "resistivity_times_mean_free_path_along_best_axis_1e-16_ohm_m2": 9.88, "resistivity_times_mean_free_path_along_worst_axis_1e-16_ohm_m2": 22.1}, "ground_state": {"method": "r²SCAN", "program": "dft", "energy_above_hull_meV_per_atom": 114, "magnetic_order": "none"}, "notes_on_the_results": {"notes": ["The plasma frequency is 5.08 eV in the ab plane and 3.31 along c, with a root mean square of 4.57. On their own k-mesh, these sums have 0.59 states per eV and atom at the Fermi level.", "The resistivity times λ is 9.88 × 10⁻¹⁶ Ω m² in the ab plane and 22.1 along c, with a harmonic mean of 12.1."]}, "run_times": {"this_property": ["r²SCAN single point with band energies (10 atoms, 256 k-points, bands at 50 k-points): 41 s on 4 vCPUs (Intel Xeon).", "r²SCAN single point with band energies, 6 runs (10 atoms, 256 k-points): from 17 s (bands at 126 k-points) to 79 s (bands at 320 k-points) on 16 vCPUs, summing to 3.5 min.", "BoltzTraP2, band interpolation and Boltzmann transport, 4 runs (10 atoms, 8 bands): from 4 s (50 irreducible k-points) to 8 s (720 irreducible k-points) on 4 vCPUs (AMD EPYC), summing to 22 s.", "Together these used 60 vCPU-minutes."]}}